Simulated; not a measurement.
{"material": "amorphous Ti₀.₆Ca₀.₄O₁.₆ on monolayer MoS₂", "family": "amorphous insulators on monolayer channels", "design": {"channel": "MoS2", "host": "Ti", "guest": "Ca", "share": 0.4, "nitrogen": 0}, "what": "one periodic stack of amorphous Ti₀.₆Ca₀.₄O₁.₆ and monolayer MoS₂, with two interfaces", "formula": "Ca18Mo12Ti27H8O76S24", "method": "A stack is periodic, with one perfect trigonal prismatic sheet of 12 formula units between the two faces of a film of the insulator. The film was melted and quenched alone by the learned potential PET-MAD, with every mass set to 25 u, and four hydrogens on each face, which extra anions balance (two H₂O in an oxide). Restraints kept it within 21 Å, the anions apart, and each hydrogen on an anion near its face. That potential, with D3's dispersion, laid the sheet on the film and set the stack's height. Then r²SCAN+rVV10 relaxed its atoms for up to about eight steps at Γ, and r²SCAN at one other k-point lined up the sheet and the film's middle by the potentials at their atoms. The insulator's edges are medians over 6 cells of the glass alone, which PET-MAD quenched and r²SCAN relaxed. They are from PBE0 with 1/ε∞ of exact exchange, in one snapshot of PET-MAD's zero-point and 300 K vibrations. The sheet is cut from the 2H crystal, as r²SCAN+rVV10 relaxes that. Its edges are the free sheet's in HSE06, each moved as spin–orbit coupling moves r²SCAN's. The code is our DFT code, but for the crystal, the spin–orbit shifts and the glass's ε∞, which are VASP's.", "check_against_measurements": {"summary": "This method failed its check, against 20 barriers for holes by photoemission on MoS₂ and WS₂ of one or more layers. A change of insulator was 1.31 eV off (root mean square), where 0.5 was allowed and predicting no change gives 1.28. The values were 1.0 eV off, and the worst, one each of TiO₂ and ZnO, 2.5 eV. Three changes of channel on silica were 0.95 eV off, against 0.57. Six conduction edges by internal photoemission were from 0.4 eV too low to 1.4 eV too high. These figures are from before hydrogen was tethered to the anions in the melt. The channel's gap, which the barrier for electrons subtracts, is unchecked, as are the density, the permittivity and the bonds.", "properties": {}}, "caveats": ["The barriers rest on the dipoles of the film's faces, which the potential and the assumed amount of hydrogen set, and the standard errors leave that out. The potential feels no long-range field, and nothing keeps a film unpolarised. So a stack's barriers are for the film's middle, between faces whose own can differ by 2 eV. An insulator that is grown on a sheet may meet it quite differently, and its screening of the sheet's gap isn't included.", "A stack has a gap if r²SCAN gives it over 0.3 eV at its one k-point. The others are averaged in, and the mean is unsound if they are the majority.", "By our own rule, a cell is partly crystallised if its cations' strongest Bragg peak is over half a perfect crystal's. Glassy ones have 0.15 to 0.4 of it, and some lie between.", "The hybrid's gaps of these glasses can miss those of real films by about 2 eV either way. Silica's is 9.9 eV against a measured 8.9 (Afanas'ev and Stesmans, 2000).", "The quick quench leaves defects in some films, such as molecules of water, or silicon with under four anions."], "against_photoemission": "This very pair wasn't compared. In the check's TiO₂ on monolayer MoS₂, the barrier for holes is within 0.1 eV of one group's measured value. In the check's TiO₂ on multilayer MoS₂, the barrier for holes is 2.49 eV above one group's measured value. Those two groups' measurements conflict by about 2.5 eV, once the calculated change with thickness is allowed for. This design may miss by another amount.", "this_stack": {"electron_barrier_ev": 1.96, "hole_barrier_ev": 1.44, "r2scan_gap_at_one_k_point_ev": 2.068}, "mean_of_all_stacks": {"electron_barrier_ev": 2.148, "hole_barrier_ev": 1.252, "percent_with_a_gap": 100.0}, "partly_crystallised": false, "strongest_bragg_peak_of_the_cations": 0.284, "closest_pair_across_without_hydrogen": {"atoms": "S–O", "angstrom": 2.89}, "hydrogens_on_no_anion": 0, "oxygens_with_two_or_more_hydrogens": 1, "quench_ps": 15.0, "structure_from_learned_potential": {"lattice_angstrom": [[11.0, 0.0, 0.0], [-5.5, 9.526, 0.0], [0.0, 0.0, 24.552]], "sites_fractional": [["Mo", 0.1581, 0.6639, 0.0568], ["S", 0.8227, 0.3295, 0.9948], ["S", 0.8255, 0.3307, 0.1206], ["Mo", 0.3246, 0.9968, 0.0574], ["S", 0.9908, 0.6633, 0.9941], ["S", 0.9915, 0.6633, 0.1205], ["Mo", 0.1586, 0.1638, 0.0566], ["S", 0.8243, 0.8299, 0.9946], ["S", 0.8239, 0.8308, 0.121], ["Mo", 0.3257, 0.4962, 0.0562], ["S", 0.9909, 0.1629, 0.9935], ["S", 0.9922, 0.1648, 0.1203], ["Mo", 0.4912, 0.8308, 0.0572], ["S", 0.1597, 0.4977, 0.9936], ["S", 0.1596, 0.497, 0.1184], ["Mo", 0.4912, 0.3313, 0.0572], ["S", 0.1576, 0.9957, 0.9938], ["S", 0.1581, 0.9972, 0.1203], ["Mo", 0.6575, 0.6629, 0.0579], ["S", 0.3255, 0.3301, 0.9931], ["S", 0.3245, 0.3305, 0.1198], ["Mo", 0.8243, 0.9976, 0.0574], ["S", 0.4929, 0.6644, 0.9939], ["S", 0.4892, 0.6632, 0.1204], ["Mo", 0.6573, 0.1635, 0.0574], ["S", 0.3246, 0.8302, 0.9938], ["S", 0.3244, 0.83, 0.1207], ["Mo", 0.8243, 0.4972, 0.0575], ["S", 0.4916, 0.1654, 0.9948], ["S", 0.4911, 0.1646, 0.1206], ["Mo", 0.9911, 0.8296, 0.0575], ["S", 0.6585, 0.498, 0.9941], ["S", 0.6576, 0.4964, 0.1211], ["Mo", 0.9917, 0.3299, 0.0566], ["S", 0.658, 0.9973, 0.9938], ["S", 0.6576, 0.9991, 0.1201], ["O", 0.7929, 0.0217, 0.4417], ["O", 0.9055, 0.7122, 0.871], ["O", 0.587, 0.7407, 0.7263], ["Ca", 0.7764, 0.7369, 0.6933], ["Ti", 0.0357, 0.8043, 0.8195], ["Ca", 0.2599, 0.8256, 0.6246], ["Ti", 0.303, 0.4203, 0.3849], ["O", 0.4776, 0.529, 0.3641], ["Ti", 0.7267, 0.8012, 0.2528], ["Ca", 0.5368, 0.3286, 0.7076], ["O", 0.1018, 0.2847, 0.5258], ["O", 0.103, 0.8594, 0.3585], ["Ti", 0.0613, 0.4418, 0.6034], ["Ti", 0.1885, 0.2571, 0.2853], ["O", 0.6577, 0.2112, 0.725], ["Ti", 0.5327, 0.4439, 0.4816], ["O", 0.2008, 0.3093, 0.834], ["O", 0.6006, 0.6286, 0.237], ["O", 0.5705, 0.2824, 0.6197], ["O", 0.4011, 0.7998, 0.3023], ["Ca", 0.3525, 0.5919, 0.6748], ["O", 0.6426, 0.894, 0.2249], ["Ti", 0.2201, 0.1646, 0.7968], ["Ti", 0.3929, 0.1478, 0.5977], ["O", 0.32, 0.7956, 0.5179], ["O", 0.9575, 0.9941, 0.3765], ["O", 0.1265, 0.5076, 0.2384], ["Ca", 0.5647, 0.1649, 0.812], ["O", 0.2132, 0.8115, 0.8303], ["O", 0.2755, 0.2471, 0.3465], ["Ti", 0.3864, 0.9877, 0.4939], ["O", 0.8966, 0.7763, 0.4509], ["O", 0.8843, 0.2754, 0.4931], ["Ca", 0.8284, 0.494, 0.3923], ["O", 0.5922, 0.6224, 0.4734], ["O", 0.9919, 0.2073, 0.3035], ["Ti", 0.9147, 0.1378, 0.3716], ["O", 0.7674, 0.0289, 0.697], ["O", 0.4252, 0.0082, 0.577], ["Ti", 0.5382, 0.5579, 0.5877], ["Ca", 0.3972, 0.6426, 0.4978], ["Ti", 0.0408, 0.9207, 0.4225], ["O", 0.2041, 0.4432, 0.3259], ["O", 0.9696, 0.8202, 0.7514], ["Ca", 0.1011, 0.4497, 0.8107], ["Ti", 0.2366, 0.2382, 0.5143], ["Ti", 0.5779, 0.9311, 0.2896], ["O", 0.1337, 0.5955, 0.6448], ["O", 0.9809, 0.4486, 0.887], ["O", 0.4186, 0.0252, 0.8811], ["O", 0.7673, 0.5169, 0.6862], ["O", 0.347, 0.3251, 0.446], ["Ca", 0.4376, 0.2082, 0.3937], ["O", 0.8802, 0.3204, 0.3646], ["Ti", 0.1174, 0.9562, 0.6999], ["Ti", 0.2967, 0.8013, 0.7684], ["O", 0.6307, 0.3726, 0.4453], ["Ca", 0.6955, 0.2868, 0.5195], ["O", 0.8544, 0.0206, 0.5558], ["O", 0.7429, 0.6649, 0.6031], ["O", 0.6913, 0.0643, 0.3537], ["O", 0.6765, 0.8348, 0.3182], ["O", 0.1344, 0.0925, 0.2444], ["Ti", 0.9828, 0.7414, 0.3051], ["Ti", 0.6052, 0.9863, 0.4259], ["O", 0.0164, 0.5621, 0.4518], ["O", 0.489, 0.4863, 0.6537], ["Ti", 0.061, 0.423, 0.4683], ["O", 0.1764, 0.3902, 0.6305], ["Ti", 0.8162, 0.2205, 0.701], ["O", 0.6272, 0.4543, 0.5462], ["O", 0.9769, 0.5921, 0.801], ["O", 0.4618, 0.8513, 0.6649], ["Ca", 0.6962, 0.745, 0.3965], ["O", 0.2409, 0.5169, 0.4326], ["O", 0.3935, 0.1574, 0.509], ["Ti", 0.9278, 0.125, 0.495], ["Ca", 0.6048, 0.9404, 0.5833], ["O", 0.8021, 0.6355, 0.33], ["O", 0.8701, 0.4633, 0.5827], ["O", 0.0384, 0.5943, 0.3334], ["O", 0.8566, 0.3603, 0.2644], ["O", 0.1368, 0.5342, 0.5327], ["Ca", 0.3632, 0.5951, 0.2557], ["Ca", 0.915, 0.8392, 0.5498], ["O", 0.4872, 0.9282, 0.777], ["O", 0.1886, 0.8246, 0.7155], ["O", 0.0742, 0.059, 0.4821], ["O", 0.44, 0.0092, 0.4171], ["O", 0.3894, 0.4294, 0.5383], ["O", 0.9542, 0.3448, 0.7429], ["O", 0.335, 0.3774, 0.2473], ["Ti", 0.7182, 0.2358, 0.3097], ["Ca", 0.0365, 0.1541, 0.6291], ["Ti", 0.7385, 0.4833, 0.6122], ["Ti", 0.126, 0.709, 0.5055], ["O", 0.0439, 0.2554, 0.4212], ["Ca", 0.5607, 0.4563, 0.2912], ["Ca", 0.9869, 0.5728, 0.7126], ["O", 0.1354, 0.1212, 0.7292], ["O", 0.1299, 0.0012, 0.8328], ["O", 0.0677, 0.7594, 0.5619], ["Ti", 0.8664, 0.5233, 0.8603], ["O", 0.7031, 0.3849, 0.8448], ["O", 0.5138, 0.8061, 0.4236], ["O", 0.6226, 0.3153, 0.3352], ["O", 0.8965, 0.2706, 0.6321], ["O", 0.3969, 0.2163, 0.7835], ["O", 0.0697, 0.7362, 0.2417], ["O", 0.589, 0.0957, 0.2662], ["O", 0.2598, 0.6263, 0.758], ["O", 0.503, 0.7011, 0.5832], ["Ti", 0.5851, 0.8976, 0.7196], ["O", 0.9966, 0.9183, 0.647], ["O", 0.5877, 0.0397, 0.4988], ["Ti", 0.0168, 0.4277, 0.3073], ["O", 0.2291, 0.1637, 0.5812], ["O", 0.2985, 0.0574, 0.6603], ["Ca", 0.2578, 0.7698, 0.3747], ["O", 0.189, 0.8791, 0.4618], ["O", 0.9221, 0.8557, 0.2607], ["H", 0.1067, 0.6725, 0.24], ["H", 0.0058, 0.952, 0.2516], ["H", 0.0648, 0.4785, 0.2074], ["H", 0.1981, 0.0878, 0.2189], ["H", 0.2372, 0.3249, 0.8707], ["H", 0.3329, 0.9411, 0.8676], ["H", 0.3948, 0.0544, 0.9144], ["H", 0.9483, 0.3843, 0.9173]]}, "structure_after_r2scan": {"lattice_angstrom": [[11.0, 0.0, 0.0], [-5.5, 9.526, 0.0], [0.0, 0.0, 24.552]], "sites_fractional": [["Mo", 0.0766, 0.621, 0.059], ["S", 0.7425, 0.2869, 0.9958], ["S", 0.7438, 0.287, 0.123], ["Mo", 0.2426, 0.9532, 0.0598], ["S", 0.9098, 0.6202, 0.9955], ["S", 0.9104, 0.6205, 0.1232], ["Mo", 0.0769, 0.1203, 0.0591], ["S", 0.7432, 0.7871, 0.9961], ["S", 0.746, 0.7889, 0.123], ["Mo", 0.244, 0.4537, 0.0595], ["S", 0.9098, 0.1194, 0.9954], ["S", 0.9104, 0.1207, 0.1231], ["Mo", 0.4103, 0.788, 0.0592], ["S", 0.0777, 0.4537, 0.9957], ["S", 0.0746, 0.4522, 0.1212], ["Mo", 0.4101, 0.2887, 0.0603], ["S", 0.0771, 0.9534, 0.9955], ["S", 0.0762, 0.9534, 0.1231], ["Mo", 0.5778, 0.6213, 0.0603], ["S", 0.2443, 0.2877, 0.9958], ["S", 0.242, 0.2867, 0.1234], ["Mo", 0.7434, 0.9542, 0.0596], ["S", 0.4114, 0.6209, 0.9963], ["S", 0.4102, 0.6215, 0.1236], ["Mo", 0.5766, 0.1204, 0.0595], ["S", 0.2436, 0.7879, 0.9956], ["S", 0.2434, 0.7867, 0.123], ["Mo", 0.7439, 0.4543, 0.0595], ["S", 0.4093, 0.1223, 0.9976], ["S", 0.4098, 0.1206, 0.1237], ["Mo", 0.9106, 0.787, 0.0592], ["S", 0.5768, 0.4549, 0.9964], ["S", 0.5781, 0.4545, 0.1239], ["Mo", 0.9093, 0.2858, 0.0588], ["S", 0.5771, 0.9543, 0.9958], ["S", 0.5763, 0.9548, 0.1229], ["O", 0.8246, 0.0404, 0.4401], ["O", 0.8902, 0.7035, 0.8624], ["O", 0.5951, 0.7566, 0.7271], ["Ca", 0.7879, 0.7537, 0.6913], ["Ti", 0.0382, 0.8151, 0.818], ["Ca", 0.2814, 0.8385, 0.6214], ["Ti", 0.3359, 0.4415, 0.386], ["O", 0.5103, 0.5543, 0.365], ["Ti", 0.7556, 0.8179, 0.2553], ["Ca", 0.5844, 0.364, 0.722], ["O", 0.1252, 0.2826, 0.5315], ["O", 0.1324, 0.8774, 0.3552], ["Ti", 0.0903, 0.4473, 0.6008], ["Ti", 0.2217, 0.2743, 0.2863], ["O", 0.6717, 0.1871, 0.7248], ["Ti", 0.564, 0.4612, 0.4849], ["O", 0.2251, 0.3294, 0.8266], ["O", 0.625, 0.6456, 0.2396], ["O", 0.5967, 0.297, 0.6343], ["O", 0.4352, 0.8237, 0.3025], ["Ca", 0.3721, 0.6032, 0.6767], ["O", 0.6797, 0.9169, 0.226], ["Ti", 0.2244, 0.1685, 0.7936], ["Ti", 0.4226, 0.164, 0.6083], ["O", 0.3474, 0.8116, 0.5217], ["O", 0.9934, 0.0146, 0.3761], ["O", 0.1651, 0.5372, 0.239], ["Ca", 0.5677, 0.1548, 0.8088], ["O", 0.2141, 0.8222, 0.8293], ["O", 0.3176, 0.2718, 0.3461], ["Ti", 0.4148, 0.0035, 0.4936], ["O", 0.9257, 0.7878, 0.4467], ["O", 0.9179, 0.2898, 0.4949], ["Ca", 0.8575, 0.5162, 0.3918], ["O", 0.6326, 0.6434, 0.4812], ["O", 0.0258, 0.2257, 0.3037], ["Ti", 0.9478, 0.1544, 0.3718], ["O", 0.7893, 0.0267, 0.6942], ["O", 0.4562, 0.0354, 0.5762], ["Ti", 0.5563, 0.5659, 0.5908], ["Ca", 0.4228, 0.6554, 0.4996], ["Ti", 0.0727, 0.9352, 0.4207], ["O", 0.2356, 0.4602, 0.3261], ["O", 0.9801, 0.833, 0.75], ["Ca", 0.0985, 0.4484, 0.8139], ["Ti", 0.2695, 0.249, 0.5144], ["Ti", 0.6125, 0.9543, 0.2901], ["O", 0.1641, 0.6059, 0.6401], ["O", 0.9209, 0.4142, 0.8775], ["O", 0.4304, 0.0232, 0.8811], ["O", 0.7964, 0.54, 0.6891], ["O", 0.3813, 0.3506, 0.4466], ["Ca", 0.4709, 0.2273, 0.3976], ["O", 0.9172, 0.3448, 0.365], ["Ti", 0.1288, 0.9574, 0.6979], ["Ti", 0.2964, 0.8001, 0.7684], ["O", 0.6655, 0.3953, 0.4477], ["Ca", 0.7308, 0.3041, 0.5202], ["O", 0.8756, 0.0227, 0.5535], ["O", 0.7595, 0.6689, 0.6027], ["O", 0.7259, 0.0872, 0.3534], ["O", 0.7079, 0.8559, 0.3204], ["O", 0.1709, 0.1084, 0.2458], ["Ti", 0.0104, 0.7554, 0.3026], ["Ti", 0.6353, 0.0028, 0.4264], ["O", 0.0386, 0.5742, 0.4517], ["O", 0.5155, 0.5026, 0.6585], ["Ti", 0.0854, 0.4369, 0.4652], ["O", 0.2038, 0.3992, 0.6313], ["Ti", 0.8384, 0.2165, 0.6991], ["O", 0.6343, 0.4429, 0.5518], ["O", 0.9879, 0.5981, 0.7955], ["O", 0.4829, 0.8692, 0.6624], ["Ca", 0.7216, 0.7608, 0.3994], ["O", 0.2706, 0.537, 0.4318], ["O", 0.4111, 0.1666, 0.5011], ["Ti", 0.9592, 0.1353, 0.4956], ["Ca", 0.6275, 0.9512, 0.5827], ["O", 0.8307, 0.6539, 0.3277], ["O", 0.8888, 0.4702, 0.5872], ["O", 0.0704, 0.6162, 0.3322], ["O", 0.8913, 0.3777, 0.2641], ["O", 0.1644, 0.5428, 0.5301], ["Ca", 0.3964, 0.6158, 0.259], ["Ca", 0.9218, 0.8331, 0.5456], ["O", 0.4859, 0.9262, 0.7767], ["O", 0.1934, 0.819, 0.7127], ["O", 0.1047, 0.071, 0.4808], ["O", 0.472, 0.0245, 0.4153], ["O", 0.4123, 0.4449, 0.5385], ["O", 0.9697, 0.343, 0.7431], ["O", 0.3628, 0.395, 0.2463], ["Ti", 0.7517, 0.2569, 0.3103], ["Ca", 0.0658, 0.1619, 0.6253], ["Ti", 0.7557, 0.4892, 0.6167], ["Ti", 0.1543, 0.7213, 0.5041], ["O", 0.0771, 0.2721, 0.422], ["Ca", 0.5847, 0.47, 0.2925], ["Ca", 0.0121, 0.5721, 0.707], ["O", 0.1436, 0.1237, 0.7259], ["O", 0.1241, 0.0087, 0.8328], ["O", 0.0873, 0.7694, 0.5582], ["Ti", 0.8479, 0.5219, 0.8423], ["O", 0.687, 0.4035, 0.8115], ["O", 0.5464, 0.822, 0.4269], ["O", 0.6565, 0.3363, 0.337], ["O", 0.9239, 0.2759, 0.6313], ["O", 0.3967, 0.2049, 0.7825], ["O", 0.0836, 0.7409, 0.2364], ["O", 0.6234, 0.1188, 0.266], ["O", 0.2577, 0.624, 0.7593], ["O", 0.5241, 0.7107, 0.586], ["Ti", 0.5994, 0.9166, 0.7187], ["O", 0.0157, 0.9225, 0.643], ["O", 0.6167, 0.0567, 0.4985], ["Ti", 0.051, 0.4485, 0.3074], ["O", 0.2719, 0.1856, 0.5829], ["O", 0.3138, 0.0546, 0.6632], ["Ca", 0.2882, 0.7948, 0.3739], ["O", 0.2196, 0.8863, 0.4583], ["O", 0.9511, 0.8739, 0.2589], ["H", 0.1265, 0.6815, 0.2368], ["H", 0.0367, 0.9685, 0.2508], ["H", 0.1035, 0.4986, 0.2081], ["H", 0.2412, 0.1061, 0.2233], ["H", 0.3085, 0.3821, 0.8483], ["H", 0.3426, 0.9432, 0.8662], ["H", 0.4033, 0.0563, 0.9127], ["H", 0.8936, 0.3717, 0.9129]]}, "definitions": "The barrier for holes is the channel's valence edge less the insulator's, and that for electrons is the insulator's conduction edge less the channel's. By our own rule, the glass's valence edge passes over one filled level for every 20 anions, which in oxides usually puts it 0.2 to 0.7 eV under the highest, and with nitrogen can put it further. Its conduction edge passes over up to as many empty levels that are spread over fewer than ten atoms.", "run_times": ["r²SCAN and HSE06 on the channel in our DFT code, 2 runs (3 to 12 atoms): 8 to 30 s each on 16 vCPUs (AMD EPYC, Intel Xeon).", "melt, quench and vibrations of the glass with PET-MAD, 6 runs (104 atoms): 1,650 to 1,858 s each on 4 vCPUs (AMD EPYC).", "r²SCAN relaxation of the glass in our DFT code, 6 runs (104 atoms): 216 to 1,390 s each on 16 vCPUs (AMD EPYC, Intel Xeon).", "levels of the glass in our DFT code, once with HSE06 and twice with dielectric-dependent PBE0, 6 runs (104 atoms): 281 to 527 s each on 16 vCPUs (AMD EPYC, Intel Xeon).", "melt and quench of the film with PET-MAD, 16 runs (129 atoms): 1,978 to 2,831 s each on 4 vCPUs (AMD EPYC).", "relaxation of the sheet on the film with PET-MAD and D3, 16 runs (165 atoms): 422 to 698 s each on 4 vCPUs (AMD EPYC).", "r²SCAN+rVV10 relaxation of the stack in our DFT code, 15 runs (165 atoms): 76 to 164 s each on 16 vCPUs (AMD EPYC, Intel Xeon).", "r²SCAN+rVV10 relaxation of the stack in our DFT code, with no result as it stopped with an error, 2 runs: 243 to 334 s each on 16 vCPUs (AMD EPYC)."]}